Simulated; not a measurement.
{"film": "amorphous In–Zn oxide (In:Zn = 1:3)", "defect": "an oxygen vacancy", "method": "Plane-wave PAW DFT in VASP 6.6.1, with the potentials In_d, Ga_d_GW, Zn, O and H, at 450 eV, in a periodic amorphous cell of about 72 metal atoms, made self-consistent at the one k-point (¼, ¼, ¼). Each run begins with a rough one in PBEsol, which in a charged cell gives a BRMIX warning, as it starts from neutral atoms. Every run is a single point at a structure that r²SCAN relaxed in our DFT code, in a cell that a learned potential had quenched. A defect's structure is a minimum from a search about one site. It needn't be the lowest there, nor its charge the stable one. The cell has one defect for about 100 O, and a uniform background cancels any charge. Its O are matched to the perfect film's by the least movement, which also names any vacant site, and a distance from the defect is from the nearest of that site and its H. r²SCAN and LAK are meta-GGAs, and HSE06 is a screened hybrid. A quadrupole coupling, as NMR sees it, is C_Q = eQV_zz/h, where V_zz is the largest principal value in size of the electric field gradient at the nucleus, with the atoms at rest and no spin. η is that tensor's asymmetry, from 0 to 1, and near 1 the sign of C_Q means little. Q is 2.85783 for ²H, −25.58 for ¹⁷O, 772 for ¹¹⁵In, 107 for ⁷¹Ga and 122 for ⁶⁷Zn, in mb (Pyykkö, Mol. Phys. 116, 1328, 2018), the last good to 8%. The cores are frozen, so their polarisation is left out. The atoms described are any H, any hydroxyl's O, the nearest metal to any H on metal and, where electrons are trapped, the nearby metal or pair of metals whose spheres gain most s electrons in r²SCAN. Beside an H, those must also match the metals that hold the electrons in our DFT code. If that leaves no O or no metal, the most changed one is added, which is that within 4 Å whose 1s level the defect moves most, up or down. In, Ga and Zn count as bonded to O within 2.65, 2.35 and 2.5 Å, and to H within 2.45, 2.2 and 2.25, and H to O within 1.3.", "film's_making": "The film is modelled by 7 cubic, periodic and stoichiometric cells of 153 atoms, with no surface and no hydrogen of their own. A learned potential cooled each from a melt, at 30 K/ps from 1,900 to 700 K, at no pressure. Most compositions were cooled more slowly, but those like this one then tend to crystallise. 3 more of this film's cells were dropped for beginning to crystallise. r²SCAN relaxed the cells to zero pressure, though a cube keeps a shear stress of about 1 GPa, and aged them: it put a vacancy (neutral, and +2) or a proton at each O, or a hydride beside each metal atom, relaxed, undid that and relaxed again, and kept any form that was over 0.04 eV lower with no O–O or metal–metal bond. A wider search can still find lower ones. A sputtered or ALD film isn't made so, and its structure may differ.", "known_errors": "Against PySCF's r²SCAN with all electrons in 11 small molecules, the gradients at In, Ga and Zn were on average 10 to 12% too small with the usual potentials, and 2 to 4% with semicore ones, which free the next s and p shells. With either they were about 4% too small at O, and 3% too large at H. In four cells of amorphous InGaZnO₄, semicore potentials raised In's by 10%, Ga's by 9% and Zn's by 4%. No value here is corrected for that. In five defects' cells with the usual potentials, a cutoff of 600 eV or four k-points moved an element's in r²SCAN by under 1% on average. No larger cell was tried, and no second code has repeated a film.", "lab_check": "Against seven measured couplings of Zn, Ga and O in crystalline oxides and hydroxides, r²SCAN's median miss was 20%, which misses our bar of 15%, LAK's 20% and HSE06's 18%. r²SCAN's were 20 to 26% too small at three Ga, 43% at the one Zn, and up to 17% too large at three O. With semicore potentials, which we tried afterwards, its median miss was 18%. We found none at In or H, or in a film.", "series": "Quadrupole couplings: oxygen vacancies in amorphous In–Zn oxide (In:Zn = 1:3)", "cell": {"name": "cell 4, site 144", "atoms_with_no_defect": "In18 Zn54 O81", "side_Å": 12.36, "film's_density_g/cm³": 6.03}, "charge": "+2", "metals_about_the_vacant_site_in_the_perfect_film": "Zn4", "atoms_within_4_Å_of_the_defect_or_described_below,_by_their_numbers_in_this_cell,_xyz_in_Å": "the vacant site: 0.00 0.00 0.00; Zn 60: 1.10 -1.28 1.66; Zn 25: 1.34 0.81 -1.97; Zn 28: -1.07 2.16 1.05; Zn 32: -1.15 -2.38 0.14; O 108: 2.11 1.77 -0.50; O 109: -0.56 -1.98 1.94; O 92: -0.37 -2.37 -1.57; O 138: -2.32 0.91 1.82; O 82: 2.44 -0.04 1.91; O 119: -1.87 2.61 -0.63; Zn 43: 1.53 -2.47 -1.55; O 88: -2.95 -1.60 -0.25; O 149: 1.83 -2.80 0.57; O 99: 2.13 -0.83 -2.54; O 116: -2.11 -0.13 -2.73; O 126: 0.39 2.66 2.17; Zn 58: -3.52 0.03 0.60; O 150: 0.16 1.82 -3.07; Zn 59: -2.76 1.36 -1.85; In 9: 2.44 2.06 1.77", "about_this_form": ["The film doesn't go back once this defect is undone, so its changes include a lasting rearrangement."], "nuclei": [{"nucleus": "¹⁷O of atom 116", "is": "the most changed O within 4 Å", "neighbours_(and_how_many_O_each_metal_has)": "Zn at 1.85 Å (4 O), Zn at 1.86 Å (4 O), In at 2.02 Å (6 O)", "from_the_defect_Å": 3.45, "in_the_perfect_film": "Zn at 1.93 Å (4 O), Zn at 1.93 Å (4 O), Zn at 2.05 Å (4 O), In at 2.12 Å (6 O)", "moved_from_there_Å": 0.28, "in_the_perfect_film_in_r²SCAN": {"C_Q_MHz": -1.83, "η": 0.73}, "C_Q_MHz": {"r²SCAN": 4.96, "LAK": 4.58, "HSE06": 5.22}, "η": {"r²SCAN": 0.45, "LAK": 0.43, "HSE06": 0.48}}, {"nucleus": "⁶⁷Zn of atom 60", "is": "the most changed metal within 4 Å", "neighbours": "O at 1.83, 1.84 and 2.00 Å; nearest metal Zn at 2.94 Å", "from_the_defect_Å": 2.37, "in_the_perfect_film": "O at 1.94, 1.99, 2.01 and 2.02 Å; nearest metal Zn at 2.98 Å", "moved_from_there_Å": 0.44, "in_the_perfect_film_in_r²SCAN": {"C_Q_MHz": 16.2, "η": 0.89}, "C_Q_MHz": {"r²SCAN": 52.8, "LAK": 53.3, "HSE06": 53.8}, "η": {"r²SCAN": 0.67, "LAK": 0.65, "HSE06": 0.74}}], "other_atoms_within_4_Å": {"columns": "the atom (and its neighbours), its distance from the defect in Å, C_Q in MHz in the perfect film in r²SCAN, the same here in r²SCAN, LAK and HSE06, and η here in r²SCAN", "rows": ["Zn 25 (3 O, was 4 O) 2.52 12.0 53.8 54.9 54.3 0.08", "Zn 28 (3 O, was 4 O) 2.63 16.1 50.6 51.6 51.3 0.25", "Zn 32 (4 O) 2.64 23.7 -22.5 -22.7 -23.8 0.90", "O 108 (In2Zn2) 2.80 -1.59 -2.22 -2.05 -2.30 0.13", "O 109 (InZn2, was In2Zn2) 2.83 3.39 3.53 3.20 3.70 0.46", "O 92 (Zn3) 2.87 2.16 4.27 4.00 4.40 0.79", "O 138 (Zn3, was Zn4) 3.09 2.69 1.81 1.79 1.87 0.87", "O 82 (In2Zn) 3.10 3.58 3.83 3.49 4.08 0.29", "O 119 (Zn4) 3.28 1.49 2.24 2.10 2.33 0.76", "Zn 43 (4 O) 3.29 -12.5 17.8 18.1 18.2 0.31", "O 88 (InZn3) 3.36 -1.41 1.64 1.52 1.72 0.19", "O 149 (In2Zn2) 3.39 2.13 2.11 2.00 2.26 0.68", "O 99 (InZn3) 3.41 2.42 2.80 2.68 2.92 0.12", "O 126 (In2Zn2) 3.46 -2.25 -2.13 -2.09 -2.09 0.62", "Zn 58 (4 O) 3.57 -17.9 20.6 21.0 21.0 0.91", "O 150 (Zn4) 3.57 2.29 -1.88 -1.79 -1.95 0.83", "Zn 59 (4 O) 3.59 22.4 -26.8 -26.9 -28.0 0.58", "In 9 (6 O) 3.66 -147 -228 -226 -239 0.57"]}, "run_times": ["r²SCAN ground state, with core levels and field gradients, in VASP, 2 runs (152 to 153 atoms): 417 to 548 s each on 16 vCPUs (AMD EPYC).", "LAK ground state, with core levels and field gradients, in VASP (152 atoms): 670 s on 16 vCPUs (AMD EPYC).", "HSE06 ground state, with core levels and field gradients, in VASP (152 atoms): 2,730 s on 16 vCPUs (Intel Xeon)."]}